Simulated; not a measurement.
{"formula": "LaSmCr2O8", "space_group": "I-4m2", "property": "band gap", "method": {"name": "HSE06, without phonons or spin–orbit coupling", "program": "our DFT code", "known_error": "In our tests on 44 magnetic insulators of 3d metals, HSE06 missed the measured gap, mostly an edge of absorption, by 0.7 eV on average, and was usually too wide."}, "notes": ["The least direct gap is taken within one spin.", "Real 4f levels can lie within the gap, and absorb light below it.", "HSE06 can hold up moments and open a false gap in a compound that is really a metal, as many with one d electron or a mixed valence are.", "Coordinates of k are in the reciprocal axes of the conventional cell.", "The remaining notes are on the crystal's structure and ground state.", "Sm is calculated as trivalent, with its 4f electrons held in the core, so their moment and levels are left out. Its PAW file is pslibrary's, regenerated with an added f projector that was set by agreement with VASP.", "r²SCAN+U can choose the wrong magnetic order, or give one to a crystal that really has none."], "values": {"band_gap_eV": 2.17, "gap_type": "between opposite spins", "valence_top_at": "zone-boundary point k = (1, 0, 0)", "conduction_bottom_at": "zone-boundary point k = (1, 0, 0)", "least_direct_gap_eV": 2.2, "least_direct_gap_at": "zone-boundary point k = (1, 0, 0)", "sizes_of_the_largest_moments_within_atomic_spheres_μB": {"Cr": 0.77}}, "structure": {"cell": {"a": 7.335, "c": 6.425}, "sites": [["La", "2a", 0, 0, 0], ["Sm", "2c", 0, 0.5, 0.25], ["Cr", "2b", 0, 0, 0.5], ["Cr", "2d", 0, 0.5, 0.75], ["O", "8i", 0.1792, 0, 0.6676], ["O", "8i", 0.3259, 0, 0.0762]], "relaxed_in": "r²SCAN+U (U = 1 eV on Cr)", "starting_structure": "a calculated one from the Alexandria database"}, "ground_state": {"method": "r²SCAN+U", "program": "our DFT code", "energy_above_hull_meV_per_atom": 10, "band_gap_eV": 0.42, "magnetic_order_without_4f_moments": "ferrimagnetic"}, "notes_on_the_results": {"notes": ["The valence top is in the spin of the positive moments, and the conduction bottom in the other.", "The remaining notes are on the crystal's structure and ground state.", "Its opposed Cr moments are equal, as in an antiferromagnet, and it counts as ferrimagnetic only because no symmetry relates their sites."]}, "run_times": {"this_property": ["Our DFT code, HSE06 single point with band energies (12 atoms, 45 k-points, bands at 2 k-points, spin-polarised): 8.5 min on 16 vCPUs (AMD EPYC)."]}}